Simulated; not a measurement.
{"formula": "Bi12SiO20", "space_group": "I23", "property": "band gap", "method": {"name": "HSE06, without phonons or spin–orbit coupling, but for the values that name the coupling", "program": "dft", "known_error": "In our tests on 56 compounds of Tl, Pb or Bi, HSE06 without spin–orbit coupling missed the measured gap by 0.5 eV on average, and was usually too wide."}, "notes": ["HSE06's band edges were sought on its k-mesh, at points where the ground state's bands lie at or near their edges, and where its own levels pointed to a narrower gap. So a place that symmetry doesn't fix is usually taken from those bands, and is only rough.", "The change that spin–orbit coupling makes to the gap is from HSE06 made self-consistent with it.", "HSE06's band edges weren't searched for again with the coupling, so its gap with that may really be narrower.", "In our tests on 16 gaps under 4 eV, HSE06 with the coupling was 0.2 eV narrower than measured on average, and it can be 1 eV narrower in an ionic crystal.", "Coordinates of k are in the reciprocal axes of the conventional cell.", "The remaining notes are on the crystal's structure and ground state.", "A crystal with this formula and space group has been made, but this one began from another, predicted structure, and needn't have the same arrangement of atoms."], "caution": "The crystal's structure or ground state is in some doubt; see the notes after the results.", "structure": {"cell": {"a": 10.3}, "sites": [["Bi", "24f", 0.05, 0.1791, 0.3258], ["Si", "2a", 0, 0, 0], ["O", "8c", 0.092, 0.092, 0.092], ["O", "8c", 0.2388, 0.2388, 0.2388], ["O", "24f", 0.0081, 0.3665, 0.2525]], "relaxed_in": "r²SCAN", "starting_structure": "a calculated one from the Open Quantum Materials Database"}, "values": {"band_gap_eV": 3.91, "gap_type": "indirect", "valence_top_at": "near k = (0.13, 0, 0)", "conduction_bottom_at": "near k = (0.67, 0, 0)", "least_direct_gap_eV": 4.05, "least_direct_gap_at": "near k = (0.54, 0, 0)", "band_gap_with_spin_orbit_eV": 3.39, "least_direct_gap_with_spin_orbit_eV": 3.47}, "measured": ["Measured: band gap 3.25 eV (single crystal, spectroscopic ellipsometry).", "Measured: band gap 3.25 eV (300 K, photocurrent excitation).", "Measured: band gap 3.25 eV (298 K)."], "ground_state": {"method": "r²SCAN", "program": "dft", "energy_above_hull_meV_per_atom": 16, "band_gap_eV": 3.19, "band_gap_with_spin_orbit_eV": 2.68, "magnetic_order": "none"}, "notes_on_the_results": {"notes": ["The remaining notes are on the crystal's structure and ground state.", "The crystal lies 16 meV per atom above another structure of this formula, a measured one (COD 1533225) in space group I23 too but with its atoms arranged differently.", "The ground state's band edges weren't searched for again with spin–orbit coupling, so its gap with that may be too wide."]}, "run_times": {"this_property": ["HSE06 single point with band energies, 2 runs (33 atoms): 67 s (2×2×2 k-mesh, bands at 4 k-points) and 2.8 min (3×3×3 k-mesh, bands at 5 k-points) on 16 vCPUs (AMD EPYC).", "HSE06+SOC single point with band energies (33 atoms, 2×2×2 k-mesh, bands at 4 k-points): 8.0 min on 32 vCPUs (AMD EPYC).", "Together these used 5.3 vCPU-hours."]}}